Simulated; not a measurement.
{"formula": "Mg2HfO4", "space_group": "Fd-3m", "property": "lattice thermal conductivity", "of": {"temperature_K": 600}, "method": {"name": "the phonons' Boltzmann equation with three-phonon, four-phonon and isotope scattering, and wave-like tunnelling between branches, on forces from r²SCAN", "program": "The DFT code, phono3py 4.13 and FourPhonon 1.3, with our own scripts for the force constants", "known_error": "In our test of r²SCAN near 300 K on 44 crystals that are bonded in three dimensions, it lay typically 13% above single crystals' measured values and 50% above polycrystals', and one in ten was off by a factor of 2."}, "notes": ["The crystal is taken as perfectly ordered, and any mixing of its elements on one kind of site, as in a solid solution, would usually lower the conductivity, and greatly if their masses differ widely.", "The conductivity is a mean over directions, for the perfect lattice as it is at 0 K, whether or not that survives to this temperature.", "The force constants were fitted to the forces in 44 randomly displaced supercells, with Born charges found by perturbation theory with r²SCAN.", "The strongest bonds set the cubic forces' share, which says little of a loosely held atom.", "The carriers' medians are weighted by the heat that each mode carries, and that of the free path needn't be the product of the other two. These medians follow whichever modes still carry the heat, so more scattering can raise them.", "Branches are counted from the lowest at each wavevector.", "The phonons' mesh has 729 wavevectors, and a listed mode's share of the heat is that of all its equivalent wavevectors together. The modes nearest Γ also stand for the longer waves that the mesh misses, so their shares, and those of the lowest frequencies, depend on the mesh.", "Tunnelling between branches is in the conductivity, and is left out of the shares of the heat and of the medians.", "Wavevectors q are in the reciprocal axes of the conventional cell.", "The values leave out spin–orbit coupling.", "The remaining notes are on the crystal's structure and ground state.", "The gap in r²SCAN is typically 20 to 30% too narrow, by our tests."], "values": {"conductivity_W_per_m_K": 9.3, "isotopically_pure_conductivity_W_per_m_K": 9.3, "conductivity_in_100_nm_grains_W_per_m_K": 5.8, "frequency_below_which_heat_is_carried_in_100_nm_grains_cm-1": {"50%": 90, "90%": 309}, "percent_of_heat_by_the_lowest_three_branches_in_100_nm_grains": 63, "lattice_thermal_diffusivity_mm2_per_s": 2.8, "isochoric_heat_capacity_MJ_per_m3_K": 3.36, "heat_carriers": {"median_free_path_nm": 60, "median_speed_km_per_s": 3.6, "median_lifetime_ps": 13, "percent_of_heat_capacity_that_carries_half_the_heat": 0.45}, "frequency_below_which_heat_is_carried_cm-1": {"50%": 68, "90%": 251}, "percent_of_heat_by_frequency_cm-1": {"0 to 50": 27, "50 to 100": 48, "100 to 150": 8, "150 to 200": 1, "200 to 250": 5, "250 to 300": 4, "300 to 350": 2, "over 350": 4}, "percent_of_heat_by_branch": {"1": 19, "2": 36, "3": 23, "4": 1, "5": 2, "6": 2, "7 to 42": 17}, "modes_that_carry_the_most_heat": [{"branch": 3, "at": "q = (1/9, 1/9, 1/9)", "equivalent_wavevectors": 8, "frequency_cm-1": 51, "speed_km_per_s": 6.6, "lifetime_ps": 43, "percent_of_heat": 11.8}, {"branch": 2, "at": "q = (2/9, 2/9, 0)", "equivalent_wavevectors": 12, "frequency_cm-1": 48, "speed_km_per_s": 3.9, "lifetime_ps": 64, "percent_of_heat": 6.9}, {"branch": 2, "at": "q = (2/9, 0, 0)", "equivalent_wavevectors": 6, "frequency_cm-1": 34, "speed_km_per_s": 3.9, "lifetime_ps": 100, "percent_of_heat": 6.6}, {"branch": 1, "at": "q = (2/9, 0, 0)", "equivalent_wavevectors": 6, "frequency_cm-1": 34, "speed_km_per_s": 3.9, "lifetime_ps": 100, "percent_of_heat": 6.6}, {"branch": 2, "at": "q = (1/3, 1/9, 1/9)", "equivalent_wavevectors": 24, "frequency_cm-1": 53, "speed_km_per_s": 3.6, "lifetime_ps": 29, "percent_of_heat": 4.8}, {"branch": 2, "at": "q = (4/9, 2/9, 0)", "equivalent_wavevectors": 24, "frequency_cm-1": 74, "speed_km_per_s": 3.5, "lifetime_ps": 23, "percent_of_heat": 3.4}, {"branch": 3, "at": "q = (2/9, 2/9, 0)", "equivalent_wavevectors": 12, "frequency_cm-1": 78, "speed_km_per_s": 5.9, "lifetime_ps": 11, "percent_of_heat": 2.8}, {"branch": 3, "at": "q = (1/3, 1/9, 1/9)", "equivalent_wavevectors": 24, "frequency_cm-1": 88, "speed_km_per_s": 5.6, "lifetime_ps": 6.4, "percent_of_heat": 2.7}], "heat_capacity_weighted_anharmonic_linewidth_percent_of_frequency": 3.7, "cubic_forces_at_classical_thermal_displacements_percent_of_harmonic": 22, "four_phonon_percent_of_heat_carrying_phonons_scattering": 7, "tunnelling_percent_of_conductivity": 10}, "structure": {"origin_choice": 2, "cell": {"a": 8.603}, "sites": [["Mg", "16c", 0, 0, 0], ["Hf", "8b", 0.375, 0.375, 0.375], ["O", "32e", 0.2433, 0.2433, 0.2433]], "relaxed_in": "r²SCAN", "starting_structure": "a calculated one from the Open Quantum Materials Database"}, "ground_state": {"method": "r²SCAN", "program": "dft", "energy_above_hull_meV_per_atom": 78, "magnetic_order": "none"}, "notes_on_the_results": {"notes": ["The conductivity would be 7% higher without four-phonon scattering, and unchanged in the relaxation-time approximation.", "Our own correction for the longest sound waves, which phono3py's mesh samples poorly, gives 14% of the conductivity.", "The grains' walls are taken to scatter every phonon. The conductivity in grains includes 0.96 W/(m K) of tunnelling, which was calculated again with the walls' scattering added to the modes' widths.", "Tunnelling isn't calculated again for the mean values without four-phonon scattering and with one isotope of each element, but is held at 0.97 W/(m K).", "By the fitted force constants, the lowest optical mode at Γ is 124 cm⁻¹, with 88% of its kinetic energy on Hf and 12% on O; and the lowest mode of the waves that double the cell, at L, is 89 cm⁻¹, moving the atoms mostly across the wavevector, with 84% of its kinetic energy on Hf and 11% on O. A mode can be low because its atoms are heavy, so these shares needn't show which atom is held most loosely.", "A separate calculation of its harmonic spectrum, by frozen waves, found no imaginary mode at its own wavevectors."]}, "run_times": {"this_property": ["Drawing of randomly displaced supercells: 1 s on 4 vCPUs (AMD EPYC).", "r²SCAN single point, 30 runs: from 11 s (42 atoms, 4 k-points) to 30 s (42 atoms, 12 k-points) on 4 vCPUs, summing to 9.8 min.", "r²SCAN single point, 18 runs: from 7 s (56 atoms, 2×2×2 k-mesh) to 16 s (70 atoms, 12 k-points) on 16 vCPUs (AMD EPYC), summing to 3.2 min.", "r²SCAN DFPT permittivity and Born charges with their ground state (14 atoms, 4×4×4 k-mesh, further k-points of its own for the field's response): 15 s on 4 vCPUs (AMD EPYC).", "phono3py and FourPhonon, phonon Boltzmann transport with three-phonon scattering and randomly sampled four-phonon processes, after a fit of force constants to given forces (14 atoms, 729 three-phonon q-points): 77 s on 16 vCPUs (AMD EPYC).", "Together these used 1.9 vCPU-hours."]}}